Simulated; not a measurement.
{"formula": "Ag2CuAsS4", "space_group": "I-4", "property": "surface energy and band edges", "of": {"face": "(1 0 1)", "terminations": ["half a plane of Ag, with S at 0.85 Å and Cu at 1.25 Å beneath it as cut", "half a plane of Ag, with S at 0.66 Å beneath it as cut"]}, "method": {"name": "r²SCAN on a slab, with HSE06 for the band edges that are marked so", "program": "dft", "known_error": "In our tests on ten faces, ionisation energies were on average 0.4 eV off in HSE06 and 0.8 in r²SCAN, and up to 1.1 and 1.7 too low (MgO), and seven faces' affinities 0.3 and 0.4 eV off on average, and up to 0.9 and 1.2; the surface energy is untested."}, "notes": ["The cut leaves half of one plane on each side, and a face that ends in a whole plane can have very different values.", "The cut breaks 8.9 Ag–S (2.53 to 2.58 Å) and 3.0 Cu–S (2.28 Å) bonds per nm², for the two new faces together.", "The slab's two sides differ, so its energy and stress are their means, and any pair of numbers is in the order of the terminations.", "The slab is bare and stoichiometric. A learned potential (PET-OMat) chose its cut and starting positions, from which r²SCAN relaxed it, with its middle held. A reconstruction may have been missed.", "The remaining notes are on the crystal's structure and ground state.", "r²SCAN puts Cu's and Ag's filled d levels too high, so such a compound's gap is typically 0.6 to 1.1 eV too narrow, and can close."], "caution": "Some of these results are doubtful; see the notes after them.", "values": {"mean_surface_energy_J_per_m2": 0.3, "ionisation_energy_eV": [5.33, 5.27], "electron_affinity_eV": [4.73, 4.67], "ionisation_energy_hse06_eV": [5.79, 5.7], "electron_affinity_hse06_eV": [4.45, 4.36], "mean_tensile_surface_stress_averaged_over_directions_N_per_m": -0.4, "outer_atoms_move_out_from_slab_middle_A": [{"Ag": -1.05}, {"Ag": -0.99}]}, "structure": {"cell": {"a": 5.696, "c": 10.343}, "sites": [["Ag", "2a", 0, 0, 0], ["Ag", "2c", 0, 0.5, 0.25], ["Cu", "2b", 0, 0, 0.5], ["As", "2d", 0, 0.5, 0.75], ["S", "8g", 0.2045, 0.7426, 0.6251]], "relaxed_in": "r²SCAN", "starting_structure": "a calculated one from the Alexandria database", "slab": {"atoms": 80, "thickness_A": 24.9, "surface_cell": {"a": 6.55, "b": 10.39, "gamma": 98.9}}}, "ground_state": {"method": "r²SCAN", "program": "dft", "energy_above_hull_meV_per_atom": 13, "magnetic_order": "none"}, "notes_on_the_results": {"notes": ["Relaxing moves Ag atoms by up to 1.2 Å, so the values are of a face that has rearranged, and may no longer end as it was cut."]}, "run_times": {"this_property": ["The learned potential PET-OMat, first guess at the structure, which DFT may not use (8 atoms): 14 s on 4 vCPUs (Intel Xeon).", "The learned potential PET-OMat, screening and relaxations of candidate slabs, 3 runs (at most 128 atoms): from 44 s (1 face) to 7.4 min (14 faces) on 16 vCPUs, summing to 9.8 min.", "r²SCAN single point, 20 runs: from 16 s (24 atoms, 25 k-points, cell with vacuum) to 2.8 min (40 atoms, 90 k-points, cell with vacuum) on 16 vCPUs (AMD EPYC), summing to 23 min.", "r²SCAN single point, 5 runs: from 21 s (24 atoms, 9 k-points, cell with vacuum) to 46 s (16 atoms, 108 k-points) on 4 vCPUs (AMD EPYC), summing to 2.4 min.", "r²SCAN relaxation in a fixed cell, 9 runs (cell with vacuum): from 26 s (24 atoms, 16 k-points, 6 steps) to 3.4 min (80 atoms, 12 k-points, 6 steps) on 16 vCPUs (AMD EPYC), summing to 14 min.", "r²SCAN single point with band energies, 3 runs (cell with vacuum): from 77 s (32 atoms, 25 k-points, bands at 38 k-points) to 4.3 min (80 atoms, 15 k-points, bands at 17 k-points) on 16 vCPUs (AMD EPYC), summing to 8.3 min.", "r²SCAN single point with band energies (8 atoms, 5×5×5 k-mesh, bands at 1 k-point): 11 s on 4 vCPUs (AMD EPYC).", "HSE06 single point with band energies (8 atoms, 5×5×5 k-mesh, bands at 3 k-points): 51 s on 16 vCPUs (AMD EPYC).", "HSE06 single point, 4 runs (cell with vacuum): from 6.0 min (24 atoms, 9 k-points) to 48 min (48 atoms, 4 k-points) on 16 vCPUs (AMD EPYC), summing to 2.1 h.", "Together these used 48 vCPU-hours.", "These runs were for 5 cuts of its faces together."]}}